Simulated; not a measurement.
{"title": "Co-reactant's ligand exchange, on α-cristobalite SiO₂(101) with 4.9 single silanols per nm²: first AlH₃(NMe₃) binds at O–H and loses H as H₂; and in this step H₂O replaces the grafted group's H with OH, releasing H₂", "sort": "co-reactant's ligand exchange", "process": "Steps of this sort occur in a co-reactant's half-cycle of atomic layer deposition. These molecules and this surface are one of many combinations that were calculated for comparison, and need not be a working process.", "equation": "O–AlH₂(NMe₃)* + H₂O → O–AlH(OH)(NMe₃)* + H₂", "notation": "A star marks what is bound to the surface. The atoms before a grafted atom count the surface's hydrogens that its ligands have taken, and it may be bonded to more. NMe₃ is trimethylamine.", "surface": "α-cristobalite SiO₂(101) with 4.9 single silanols per nm², carrying the product of O–H* + AlH₃(NMe₃) → O–AlH₂(NMe₃)* + H₂. Its Al atom is bonded to one O of the face's own", "molecules": ["AlH₃(NMe₃), trihydrido(trimethylamine)aluminium", "H₂O, water", "H₂, hydrogen"], "series": [{"series": "on several surfaces: first AlH₃(NMe₃) binds at X–H and loses H as H₂; and in this step H₂O replaces the grafted group's H with OH, releasing H₂", "what_changes": "the surface", "here": "α-cristobalite SiO₂(101) with 4.9 single silanols per nm²"}, {"series": "on α-cristobalite SiO₂(101) with 4.9 single silanols per nm²: first a precursor of Al binds at O–H and loses H as H₂; and in this step H₂O replaces the grafted group's H with OH, releasing H₂", "what_changes": "the rest of the precursor", "here": "AlH₃(NMe₃)"}, {"series": "on α-cristobalite SiO₂(101) with 4.9 single silanols per nm²: first AlH₃(NMe₃) binds at O–H and loses H as H₂; and in this step HY replaces the grafted group's H with Y, releasing H₂", "what_changes": "the molecule HY", "here": "H₂O"}, {"series": "on α-cristobalite SiO₂(101) with 4.9 single silanols per nm²: first AlH₃(NMe₃) binds at O–H and loses H as H₂; and in this step H₂O replaces the grafted group's H with OH, releasing H₂, with or without a helper, whose own adsorption counts in energies from the gas", "what_changes": "the helping molecule", "here": "none"}], "method": {"slab": "The slab was cut from the bulk crystal, with two sheets of tetrahedra. Its lowest layers are held at the bulk's places, and their cut bonds are capped with H. Its top was annealed with the learned potential PET-MAD-S 1.6, and r²SCAN+rVV10 then chose among several forms. The cell has r²SCAN+rVV10's own lattice constants. For this record DFT relaxed all but the 40 held atoms of the slab's 127 (AlSi₃₂C₃H₂₆NO₆₄), in a periodic cell of 12.86 by 12.86 Å at 99° (1.63 nm²) that is 25 Å high. Any DFT that went into making the slab beforehand, as for its lattice constants, was done in our DFT code, another plane-wave PAW code.", "dft": "Plane-wave PAW DFT in VASP 6.6.1, with a cutoff of 500 eV, the Γ point alone, Gaussian smearing of 0.01 eV and a dipole correction. Each gas is one molecule in a box, at the same cutoff. The PAW datasets are VASP's Al, C_GW_new, H_GW, N_GW_new, O_GW_new and Si, whose projectors are applied in real space on slabs. Structures were converged on r²SCAN+rVV10's own forces, to 0.03 eV/Å unless a doubt says otherwise, by our optimiser, in which a learned potential only chooses the next point. Each energy is then a single point from a fresh start, with its total moment held at a whole number. Where a closed shell on a slab had orbitals that polarise easily, or a narrow gap, a start with opposed moments was tried too, and a triplet if that won, if the gap was narrow or, in r²SCAN+rVV10, if one atom had filled and empty levels close together. A molecule with a small gap was tried at other total moments. Other methods began from r²SCAN+rVV10's moments, and on a slab kept an open shell's total. The lowest state is given, and that search can miss a lower one. The values in HSE06-D3(BJ), rev-vdW-DF2 and RPBE are such single points on r²SCAN+rVV10's structures, and not those methods' own minima or saddles. RPBE has no dispersion term, so can put a state that dispersion binds, as it does a large adsorbed molecule, far too high. Short launches in RPBE start each run, seed its spins, and print the charges of r²SCAN+rVV10's orbitals, which they then hold still. Their energies and forces, of which VASP can warn, aren't used.", "search": "Paths were searched with the potential PET-MAD (PET-MAD-S 1.6, learned from r²SCAN without spin), with D3(BJ) added. From 6 choices of reacting atoms it relaxed 219 poses with the bonds half made, tried to climb from 32 of them to saddles, and drove the bonds from 20 other starts, and found 39 paths, repeats included. The choices were of these sorts: at the grafted Al, with the molecule's hydrogen going straight to the H; at the grafted Al, with the molecule's proton passed on by an OH bonded to one Si. A second learned potential made 177 further searches for saddles and relaxed 200 poses of the adsorbed gas. 9 of the lowest paths were then tried in DFT. The record gives one that runs downhill from the gas if there is one, and otherwise the lowest, preferring those without side reactions. Each saddle has a negative curvature in DFT, and was followed down on both sides. A lower path, or another reaction altogether, may exist. Any barrier between the gas and the path's start wasn't searched for in DFT.", "zero_point_terms": "They are harmonic, from the vibrations of 11 atoms at and around the reacting bonds, with all the others held. Each is for r²SCAN+rVV10's own states, and needn't suit a method whose value is between others. DFT's are from central differences of 0.03 Å, which soften the turning of an X–H, so that a free H₂'s or HF's reads up to about 200i cm⁻¹. "}, "known_errors": ["This sort of step missed our check against measurements. Against 4 measured apparent activation energies, of silanes with silica's OH and of water with Al–CH₃, with zero-point terms added, r²SCAN+rVV10 was off by 0.27 eV on average (31% of their mean size), and too low in 2. On the same structures the error was 0.26 eV (30%) in HSE06-D3(BJ), 0.28 eV (33%) in rev-vdW-DF2, 0.48 eV (56%) in RPBE. Of 5 differences over 0.3 eV between those cases, r²SCAN+rVV10 had the right sign in 3, and was off by 0.45 eV (55%) on average. One reference was measured in supercritical CO₂, and one is our slope through two measured rates. No barrier of a metal precursor, or on a nitride, was checked. As a rough test of energies, one molecule's ligand exchanges in r²SCAN+rVV10 released this share of a whole cycle's measured heat, which includes the film's condensation: 72% for Al₂O₃. These checks, and any counts of repeated searches, are from calculations in our DFT code, another code. On our DFT code's structures for 81 cases, VASP's barriers and energies differed from that code's by a mean 0.016 eV in r²SCAN+rVV10 (1.4% of their mean size), by 0.009 eV or less in HSE06-D3(BJ) and RPBE (under 1%), and by 0.031 eV in rev-vdW-DF2 (3%). In the 38 quickest of 64 cases that were repeated whole, r²SCAN+rVV10's values differed by a median 0.013 eV (1%). But three of those searches ended with another path or site, and had values up to fourfold, or 1.5 eV, apart.", "In 97 random steps of this kind, searched with one potential, a second search with twice the tries found a path more than 0.1 eV lower, or one with no barrier, in 16, where barriers averaged 0.9 eV. Three slower ones hadn't ended, and neither search can find a mechanism that wasn't among its routes.", "In our DFT code, a finer k-mesh moved barriers and reaction energies by under 0.01 eV on average (under 1%), and by 0.17 eV at most.", "Energies are electronic ones, extrapolated to no smearing, with no zero-point, thermal or entropy terms and no spin–orbit coupling. They hold for this slab and coverage, and the slab's size wasn't varied for this case."], "doubts": ["Some of these results are doubtful; see the notes after them."], "reacting_bonds": {"site_and_mechanism": "at the grafted Al, with the molecule's proton passed on by an OH bonded to one Si", "bonds_to_form": ["Al112–O128", "H129–O105", "H102–H113"], "bonds_to_break": ["O128–H129", "O105–H102", "Al112–H113"]}, "outcome": "One saddle was found on the path.", "values": [{"quantity": "barrier", "definition": "The energy of the saddle less that of the adsorbed complex. The path itself starts 0.42 eV above the latter, and no barrier between those two was calculated.", "eV": {"r²SCAN+rVV10": 0.45, "HSE06-D3(BJ)": 0.63, "rev-vdW-DF2": 0.53, "RPBE": 0.72}, "agreement": "The slab's 3 methods with dispersion span 0.18 eV, or 40% of r²SCAN+rVV10's value.", "zero_point_term_to_add_eV": {"r²SCAN+rVV10": -0.09}}, {"quantity": "saddle's energy from the gas", "definition": "The energy of the saddle less that of the reactants apart. It's negative where the saddle lies below the gas's level.", "eV": {"r²SCAN+rVV10": -0.34, "HSE06-D3(BJ)": -0.13, "rev-vdW-DF2": -0.21, "RPBE": 0.32}, "agreement": "The slab's 3 methods with dispersion agree on the sign, and span 0.21 eV, or 62% of r²SCAN+rVV10's value. RPBE, without dispersion, has the opposite sign to r²SCAN+rVV10.", "zero_point_term_to_add_eV": {"r²SCAN+rVV10": 0.03}}, {"quantity": "reverse barrier", "definition": "The energy of the saddle less that of the path's end.", "eV": {"r²SCAN+rVV10": 1.32, "HSE06-D3(BJ)": 1.35, "rev-vdW-DF2": 1.35, "RPBE": 1.48}, "agreement": "The slab's 3 methods with dispersion span 0.03 eV, or 2% of r²SCAN+rVV10's value.", "zero_point_term_to_add_eV": {"r²SCAN+rVV10": 0.06}}, {"quantity": "adsorption energy", "definition": "The energy of the adsorbed complex less that of the reactants apart. It's negative where the gas binds, before it reacts. Only places near the reacting sites were searched.", "eV": {"r²SCAN+rVV10": -0.79, "HSE06-D3(BJ)": -0.76, "rev-vdW-DF2": -0.75, "RPBE": -0.4}, "agreement": "The slab's 3 methods with dispersion agree on the sign, and span 0.04 eV, or 5% of r²SCAN+rVV10's value. RPBE, without dispersion, has the same sign as r²SCAN+rVV10.", "zero_point_term_to_add_eV": {"r²SCAN+rVV10": 0.12}}, {"quantity": "reaction energy", "definition": "The energy of the products apart less that of the reactants apart. It's negative where the step releases energy. The surface after was relaxed from this path's end, and may not be in its lowest form.", "eV": {"r²SCAN+rVV10": -1.59, "HSE06-D3(BJ)": -1.38, "rev-vdW-DF2": -1.49, "RPBE": -1.2}, "agreement": "The slab's 3 methods with dispersion agree on the sign, and span 0.21 eV, or 13% of r²SCAN+rVV10's value. RPBE, without dispersion, has the same sign as r²SCAN+rVV10.", "zero_point_term_to_add_eV": {"r²SCAN+rVV10": -0.09}}, {"quantity": "reaction energy before anything leaves", "definition": "The energy of the path's end less that of the reactants apart.", "eV": {"r²SCAN+rVV10": -1.66, "HSE06-D3(BJ)": -1.48, "rev-vdW-DF2": -1.57, "RPBE": -1.16}, "agreement": "The slab's 3 methods with dispersion agree on the sign, and span 0.18 eV, or 11% of r²SCAN+rVV10's value. RPBE, without dispersion, has the same sign as r²SCAN+rVV10.", "zero_point_term_to_add_eV": {"r²SCAN+rVV10": -0.04}}, {"quantity": "desorption energy of what leaves", "definition": "The energy of the products apart less that of the path's end. It includes the surface's relaxation afterwards, and no barrier to it was searched for.", "eV": {"r²SCAN+rVV10": 0.08, "HSE06-D3(BJ)": 0.09, "rev-vdW-DF2": 0.08, "RPBE": -0.04}, "agreement": "The slab's 3 methods with dispersion agree on the sign, and span 0.01 eV. RPBE, without dispersion, has the opposite sign to r²SCAN+rVV10.", "zero_point_term_to_add_eV": {"r²SCAN+rVV10": -0.05}}], "rate_constants": {"about": "log₁₀ of rates in s⁻¹ over one saddle at one site, by harmonic transition-state theory. Each takes its method's energies, and r²SCAN+rVV10's quantum vibrations of the atoms that the zero-point terms cover, with those under 50 cm⁻¹ raised to that. The spread is that of the methods with dispersion. It isn't the whole error, since tunnelling, other paths, anharmonic motion and the other atoms' entropy are left out. None is given where a barrier is too low for the theory, or from a molecule that the method binds by under 3kT. They haven't been checked against measurements, and aren't rates of growth or etching.", "tables": [{"of": "From the gas over the saddle. It's for a free site and an ideal gas at 1 Torr, and holds while adsorbed molecules mostly desorb again. None is given where they would mostly fill the site.", "rates": [{"celsius": 100, "log10_per_second": {"r²SCAN+rVV10": null, "HSE06-D3(BJ)": 3.0, "rev-vdW-DF2": 4.2, "RPBE": -3.0}}, {"celsius": 200, "log10_per_second": {"r²SCAN+rVV10": 4.8, "HSE06-D3(BJ)": 2.6, "rev-vdW-DF2": 3.5, "RPBE": -2.2}, "spread_in_decades": 2.2}, {"celsius": 300, "log10_per_second": {"r²SCAN+rVV10": 4.1, "HSE06-D3(BJ)": 2.3, "rev-vdW-DF2": 3.0, "RPBE": -1.7}, "spread_in_decades": 1.8}, {"celsius": 400, "log10_per_second": {"r²SCAN+rVV10": 3.6, "HSE06-D3(BJ)": 2.0, "rev-vdW-DF2": 2.7, "RPBE": -1.3}, "spread_in_decades": 1.6}]}, {"of": "From the adsorbed complex over the saddle. The molecule can desorb instead, so this doesn't rank gases by how readily they react.", "rates": [{"celsius": 100, "log10_per_second": {"r²SCAN+rVV10": 7.1, "HSE06-D3(BJ)": 4.7, "rev-vdW-DF2": 6.1, "RPBE": 3.5}, "spread_in_decades": 2.4}, {"celsius": 200, "log10_per_second": {"r²SCAN+rVV10": 8.1, "HSE06-D3(BJ)": 6.2, "rev-vdW-DF2": 7.2, "RPBE": 5.2}, "spread_in_decades": 1.9}, {"celsius": 300, "log10_per_second": {"r²SCAN+rVV10": 8.6, "HSE06-D3(BJ)": 7.1, "rev-vdW-DF2": 8.0, "RPBE": 6.3}, "spread_in_decades": 1.5}, {"celsius": 400, "log10_per_second": {"r²SCAN+rVV10": 9.0, "HSE06-D3(BJ)": 7.7, "rev-vdW-DF2": 8.5, "RPBE": 7.0}, "spread_in_decades": 1.3}]}]}, "notes": ["A separate search over sites and conformers found no product of this equation alone that lies more than 0.05 eV below this path's.", "HSE06-D3(BJ)'s exact exchange is on VASP's coarser grid (PRECFOCK = Fast). "], "states": {"about": "All of these are r²SCAN+rVV10's, unless a key names another method. An atom's number is its place in the cell, and a bonded neighbour is any atom within about 1.3 times the sum of the covalent radii, which at a saddle can be a mere contact. Energies count from the surface before the step, with any arriving gas far away. An imaginary wavenumber is from DFT's curvature along a direction that the optimiser's model gave, so its size is roughly a lower limit. Stiff vibrations are the harmonic ones above 1300 cm⁻¹, of the atoms around the reacting bonds alone. A slab's gap and edges are those of the whole thin slab at its k-points, surface states and underside included, so they aren't the material's own. Where a molecule has no bound empty level, its LUMO is a state of its box. The dipole is the whole cell's, and is positive where its positive end is on top. Bader's charges are from VASP's smooth valence density, in basins that critic2 found, and in tests lay up to 0.23 e from those of our DFT code (about 6% of Si's, and 10% of H's). ", "in_order": [{"state": "the surface before the step", "is": "a minimum", "lengths_Å": {"H102–H113": 3.08, "O105–H102": 0.96, "Al112–H113": 1.61}, "stiff_vibrations_per_cm": [1809, 1882, 3823], "bonded_neighbours_Å": {"H102": "O105 0.96", "O105": "H102 0.96, Si81 1.63", "Al112": "H114 1.59, H113 1.61, O98 1.74, N116 2.03", "H113": "Al112 1.61"}, "bader_charges_e": {"H102": 0.67, "O105": -1.47, "Al112": 2.32, "H113": -0.73}, "gap_eV": {"r²SCAN+rVV10": 5.77, "HSE06-D3(BJ)": 6.48}, "band_edges_from_the_vacuum_eV": {"r²SCAN+rVV10": {"highest_filled": -6.73, "lowest_empty": -0.96}, "HSE06-D3(BJ)": {"highest_filled": -7.3, "lowest_empty": -0.82}}, "dipole_e_Å": 0.5}, {"state": "the arriving gas", "is": "a molecule of H₂O", "lengths_Å": {"O128–H129": 0.96}, "stiff_vibrations_per_cm": [1629, 3778, 3882], "bonded_neighbours_Å": {"O128": "H129 0.96, H130 0.96", "H129": "O128 0.96"}, "bader_charges_e": {"O128": -1.25, "H129": 0.62}, "homo_lumo_gap_eV": {"r²SCAN+rVV10": 7.19, "HSE06-D3(BJ)": 7.95}}, {"state": "the adsorbed complex", "is": "a minimum off the path, the lowest that was found with the gas whole, which may lie at another site", "energy_eV": -0.79, "lengths_Å": {"O128–H129": 0.97, "O128–H110": 1.62, "H129–O97": 1.92}, "stiff_vibrations_per_cm": [1633, 1800, 1882, 3610, 3682, 3832], "bonded_neighbours_Å": {"O97": "H101 0.97, Si73 1.63", "H110": "O107 1.00", "O128": "H130 0.97, H129 0.97", "H129": "O128 0.97"}, "bader_charges_e": {"O97": -1.48, "H110": 0.7, "O128": -1.32, "H129": 0.68, "sum over the atoms from the gas": 0.02}, "gap_eV": {"r²SCAN+rVV10": 5.75, "HSE06-D3(BJ)": 6.47}, "dipole_e_Å": 0.36}, {"state": "the path's start", "is": "a minimum", "energy_eV": -0.38, "lengths_Å": {"Al112–O128": 1.93, "H129–O105": 1.59, "H102–H113": 1.3, "O128–H129": 1.01, "O105–H102": 1.04, "Al112–H113": 1.73}}, {"state": "the saddle", "is": "a saddle", "energy_eV": -0.34, "lengths_Å": {"Al112–O128": 1.89, "H129–O105": 1.45, "H102–H113": 1.04, "O128–H129": 1.05, "O105–H102": 1.19, "Al112–H113": 1.81}, "angles_deg": {"H129–O128–Al112": 108, "H113–Al112–O128": 87, "O128–H129–O105": 160, "H102–O105–H129": 79, "O105–H102–H113": 170, "Al112–H113–H102": 113}, "imaginary_wavenumber_per_cm": 546, "stiff_vibrations_per_cm": [1312, 1504, 1682, 1764, 1860, 2406, 3645], "bonded_neighbours_Å": {"H102": "O105 1.19", "O105": "H102 1.19, Si81 1.61", "Al112": "H114 1.59, H113 1.81, O98 1.74, O128 1.89, N116 2.12", "H113": "Al112 1.81", "O128": "H130 0.97, H129 1.05, Al112 1.89", "H129": "O128 1.05"}, "bader_charges_e": {"H102": 0.47, "O105": -1.45, "Al112": 2.39, "H113": -0.58, "O128": -1.41, "H129": 0.69}, "gap_eV": {"r²SCAN+rVV10": 4.89, "HSE06-D3(BJ)": 5.6}, "dipole_e_Å": 0.38}, {"state": "the path's end", "is": "a minimum", "energy_eV": -1.66, "lengths_Å": {"Al112–O128": 1.73, "H129–O105": 0.99, "H102–H113": 0.75, "O128–H129": 1.69, "O105–H102": 2.95, "Al112–H113": 4.56}, "stiff_vibrations_per_cm": [1890, 3230, 3739, 4327], "bonded_neighbours_Å": {"H102": "H113 0.75", "O105": "H129 0.99, Si81 1.60", "Al112": "H114 1.59, O98 1.72, O128 1.73, N116 2.00", "H113": "H102 0.75", "O128": "H130 0.97, Al112 1.73", "H129": "O105 0.99"}, "bader_charges_e": {"H102": 0.02, "O105": -1.53, "Al112": 2.39, "H113": -0.02, "O128": -1.46, "H129": 0.7}, "gap_eV": {"r²SCAN+rVV10": 6.25, "HSE06-D3(BJ)": 7.05}, "dipole_e_Å": 0.51}, {"state": "the surface after the step", "is": "a minimum", "lengths_Å": {"Al112–O128": 1.73, "H129–O105": 0.99, "O128–H129": 1.7}, "stiff_vibrations_per_cm": [1890, 3248, 3739], "bonded_neighbours_Å": {"O105": "H129 0.99, Si81 1.60", "Al112": "H114 1.59, O98 1.72, O128 1.73, N116 2.00", "O128": "H130 0.97, Al112 1.73", "H129": "O105 0.99"}, "bader_charges_e": {"O105": -1.53, "Al112": 2.39, "O128": -1.47, "H129": 0.7}, "gap_eV": {"r²SCAN+rVV10": 6.24, "HSE06-D3(BJ)": 7.05}, "band_edges_from_the_vacuum_eV": {"r²SCAN+rVV10": {"highest_filled": -7.21, "lowest_empty": -0.96}, "HSE06-D3(BJ)": {"highest_filled": -7.87, "lowest_empty": -0.83}}, "dipole_e_Å": 0.51}, {"state": "the leaving gas", "is": "a molecule of H₂", "lengths_Å": {"H102–H113": 0.74}, "stiff_vibrations_per_cm": [4376], "bonded_neighbours_Å": {"H102": "H113 0.74", "H113": "H102 0.74"}, "bader_charges_e": {"H102": -0.03, "H113": 0.03}, "homo_lumo_gap_eV": {"r²SCAN+rVV10": 10.86, "HSE06-D3(BJ)": 11.46}}]}, "structures": {"about": "Positions in Å of the reacting groups and the atoms that hold them, with the vacuum along +z. The slab is periodic in its plane, so two bonded atoms may be printed a cell apart. The minima and saddles are r²SCAN+rVV10's.", "the path's start": "Si81 5.15 12.34 12.82; O98 1.05 11.07 13.91; H102 3.99 12.30 14.69; O105 4.84 11.83 14.33; Al112 1.78 11.22 15.49; H113 2.79 12.57 15.11; H114 1.20 11.93 16.80; N116 0.70 9.49 16.23; O128 3.35 10.09 15.44; H129 4.10 10.59 15.00; H130 3.35 9.23 14.98", "the saddle": "Si81 5.14 12.33 12.84; O98 1.14 11.07 13.93; H102 3.83 12.30 14.74; O105 4.84 11.81 14.33; Al112 1.88 11.11 15.50; H113 2.90 12.56 15.10; H114 1.40 11.90 16.79; N116 0.80 9.45 16.24; O128 3.46 10.08 15.40; H129 4.20 10.67 14.94; H130 3.52 9.22 14.95", "the path's end": "Si81 5.12 12.25 12.86; O98 1.19 11.25 13.74; H102 4.24 14.37 15.21; O105 5.10 11.68 14.35; Al112 1.82 11.01 15.32; H113 4.02 14.98 14.85; H114 1.90 12.35 16.18; N116 0.36 9.94 16.16; O128 3.26 10.05 15.39; H129 4.44 11.05 14.72; H130 3.46 9.27 14.85"}, "notes_on_the_results": {"doubts": ["The path's start lies 0.42 eV above the adsorbed complex. No path up to it was converged, so a higher saddle may lie there. Or a much easier way may start from that complex."]}, "run_times": ["search for the lowest product with the learned potential PET-MAD and D3(BJ), 2 runs (129 to 130 atoms): 513 to 675 s each on 16 vCPUs (AMD EPYC).", "first guesses at the step's saddles with the learned potential PET-MAD and D3(BJ), 2 runs (129 to 130 atoms): 484 to 615 s each on 16 vCPUs (AMD EPYC).", "relaxations with a learned potential, and not DFT, 3 runs (127 to 130 atoms): 48 to 68 s each on one shared H100.", "checks of the proposed structures with the learned potential PET-MAD and D3(BJ), 3 runs (129 to 130 atoms): 56 to 557 s each on 8 vCPUs (AMD EPYC, Intel Xeon).", "r²SCAN+rVV10 relaxation in VASP, with the learned potential PET-MAD choosing the steps (112 atoms): 765 s on 16 vCPUs (AMD EPYC).", "r²SCAN+rVV10 single point in VASP, after a rough start in RPBE, 18 runs (112 to 130 atoms): 166 to 385 s each on 32 vCPUs (AMD EPYC, Intel Xeon).", "r²SCAN+rVV10 relaxation of a molecule in VASP, with the learned potential PET-MAD choosing the steps, 3 runs (2 to 17 atoms): 82 to 1,296 s each on 8 vCPUs (AMD EPYC, Intel Xeon).", "r²SCAN+rVV10 single point of a molecule in VASP, after a rough start in RPBE, 3 runs (2 to 17 atoms): 86 to 135 s each on 8 vCPUs (AMD EPYC, Intel Xeon).", "r²SCAN+rVV10 relaxation in VASP, with the learned potential PET-MAD choosing the steps, 14 runs (127 to 130 atoms): 304 to 732 s each on 32 vCPUs (AMD EPYC, Intel Xeon).", "search for the step's paths with the learned potential PET-MAD and D3(BJ) (130 atoms): 5,742 s on 16 vCPUs (Intel Xeon).", "searches for saddles and their ends with a learned potential, and not DFT, 3 runs (130 atoms): 34 to 159 s each on one shared H100.", "turning groups about their bonds, with no energies: 3 s on 4 vCPUs (AMD EPYC).", "r²SCAN+rVV10 search for saddles and their ends in VASP, with the learned potential PET-MAD choosing the steps (130 atoms): 8,520 s on 32 vCPUs (Intel Xeon).", "rev-vdW-DF2 single point of a molecule in VASP, after a rough start in RPBE, 2 runs (2 to 3 atoms): 31 to 37 s each on 8 vCPUs (AMD EPYC).", "RPBE single point of a molecule in VASP, after a rough start in RPBE, 2 runs (2 to 3 atoms): 17 to 29 s each on 8 vCPUs (AMD EPYC).", "HSE06-D3(BJ) single point of a molecule in VASP, after a rough start in RPBE, 2 runs (2 to 3 atoms): 21 to 25 s each on 8 vCPUs (AMD EPYC).", "rev-vdW-DF2 single point in VASP, after a rough start in RPBE, 5 runs (127 to 130 atoms): 202 to 354 s each on 16 vCPUs (AMD EPYC).", "RPBE single point in VASP, after a rough start in RPBE, 5 runs (127 to 130 atoms): 151 to 192 s each on 16 vCPUs (AMD EPYC, Intel Xeon).", "HSE06-D3(BJ) single point in VASP, after a rough start in RPBE, 5 runs (127 to 130 atoms): 440 to 728 s each on 32 vCPUs (AMD EPYC, Intel Xeon).", "r²SCAN+rVV10 force constants by finite differences in VASP, 5 runs (127 to 130 atoms): 3,515 to 6,085 s each on 32 vCPUs (AMD EPYC, Intel Xeon).", "r²SCAN+rVV10 force constants by finite differences in VASP, 2 runs (2 to 3 atoms): 243 to 363 s each on 8 vCPUs (AMD EPYC)."]}